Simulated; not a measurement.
{"series": "N(CH3)2* → CH3NCH2* + H* on tetragonal MoSi₂(112)", "what_changes": "the layer that covers the face", "about": "These values are gathered from the members' own records, and the series may have further members that aren't given here. A pair of members is compared in the methods that have both. The methods disagree on it if two put it in opposite orders, each by more than any stated margin, and it's otherwise too close to tell if one is within that margin. Signs are counted likewise. A percentage is null where the mean size is within the margin. Agreement between methods doesn't show that they're right.", "quantities": [{"quantity": "the top above the reactants, in eV", "methods_and_checks": ["Plane-wave PAW DFT. rev-vdW-DF2 made the structures and vibrations, from starts that learned potentials proposed, and r²SCAN+rVV10, optB88-vdW and RPBE are single points on those structures. optB88-vdW is close kin to rev-vdW-DF2, so their agreement shows little. RPBE has no dispersion, so it binds large fragments too weakly, to the slab and to each other. A star marks what is adsorbed. Energies are electronic, with no zero-point energy unless they say so. PET-MAD ran with D3 dispersion. A covered cell keeps its whole layer, and no barrier to getting through that is counted. Against 15 barriers of small molecules on Ru, Rh, Ir and NiAl, derived from measurements (three are those of functionals that match molecular beams, one of them RPBE), the mean absolute error was 0.41 eV (46% of the mean size) in rev-vdW-DF2, 0.50 (55%) in r²SCAN+rVV10, 0.35 (39%) in optB88-vdW and 0.16 (18%) in RPBE. On average rev-vdW-DF2 put the 7 from the gas 0.56 eV (77%) too low, the 5 splittings on the surface 0.29 eV (31%) too low and the 3 recombinations 0.28 eV (22%) too high. In rev-vdW-DF2, 29 differences between them of over 0.2 eV (0.87 on average) were 58% off, and 86% had the right sign. So rev-vdW-DF2 missed our pass mark (0.2 eV and 25%, with differences under 50% off and 85% right in sign). RPBE met it. Trends between faces are barely tested. No measured case had a halogen, a precursor or a large ligand, or was on Mo or a silicide. That check is of clean faces. Among spectators only two values were checked, water's binding among O on Ru and CO's barrier to burning among O on Rh (with 0.44 of a layer, against the measured 0.5), and the mean absolute error was 0.18 eV (20% of the mean size) in rev-vdW-DF2, 0.33 (37%) in r²SCAN+rVV10, 0.18 (21%) in optB88-vdW and 0.27 (30%) in RPBE. These are too few for a pass."], "members": [{"member": "none", "rev-vdW-DF2": 1.15, "r²SCAN+rVV10": 1.2, "optB88-vdW": 1.17, "RPBE": 1.32}, {"member": "N(CH3)2*, 2 in the cell, or 1.6 a nm²", "rev-vdW-DF2": 1.16, "r²SCAN+rVV10": 1.25, "optB88-vdW": 1.2, "RPBE": 1.22}], "agreement": {"margin": 0.05, "all methods but RPBE": {"on_each_member's_sign": {"agree": 2, "disagree": 0}, "on_each_pair's_order": {"agree": 0, "disagree": 0, "too_close_to_tell": 1}}, "all methods": {"on_each_member's_sign": {"agree": 2, "disagree": 0}, "on_each_pair's_order": {"agree": 0, "disagree": 0, "too_close_to_tell": 1}}, "r²SCAN+rVV10 against rev-vdW-DF2": {"on_each_member's_sign": {"agree": 2, "disagree": 0}, "on_each_pair's_order": {"agree": 0, "disagree": 0, "too_close_to_tell": 1}, "mean_difference": 0.07, "mean_absolute_difference_as_percent_of_the_mean_size": 6.1, "mean_absolute_difference_in_changes_between_members_as_percent_of_their_mean_size": null}, "optB88-vdW against rev-vdW-DF2": {"on_each_member's_sign": {"agree": 2, "disagree": 0}, "on_each_pair's_order": {"agree": 0, "disagree": 0, "too_close_to_tell": 1}, "mean_difference": 0.03, "mean_absolute_difference_as_percent_of_the_mean_size": 2.6, "mean_absolute_difference_in_changes_between_members_as_percent_of_their_mean_size": null}, "RPBE against rev-vdW-DF2": {"on_each_member's_sign": {"agree": 2, "disagree": 0}, "on_each_pair's_order": {"agree": 0, "disagree": 0, "too_close_to_tell": 1}, "mean_difference": 0.115, "mean_absolute_difference_as_percent_of_the_mean_size": 10.0, "mean_absolute_difference_in_changes_between_members_as_percent_of_their_mean_size": null}}}]}